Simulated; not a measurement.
{"formula": "Hf2Pt2GaSb", "space_group": "I-42d", "property": "dielectric response", "method": {"name": "r²SCAN perturbation theory, at 0 K", "program": "dft", "known_error": "In our tests against measurements, in r²SCAN, electronic permittivities over 5, in transition metals' compounds, were typically 16% too high (12 crystals), and static ones under 20 in those compounds were 13% off (10, mostly measured at room temperature)."}, "notes": ["In our tests on crystals that have gaps under 1.5 eV and no Pb or Bi, the electronic permittivity was up to 40% off.", "The indices and the reflectance, at normal incidence, hold well below the gap and above the vibrations, and the polarisability is by Clausius and Mossotti's relation. A single permittivity is a mean over directions, and the single index and the reflectance follow from the mean electronic permittivity. The principal indices are listed lowest first, and the birefringence is their spread.", "Tensors have x along a and y in the plane of a and b, and a Born tensor is that of the atom at its site's listed position, with a row for each direction of the field.", "The listed frequencies are harmonic, at Γ and transverse, with each degenerate set given once. Stability away from Γ wasn't calculated.", "The static permittivity is for a cell that keeps its shape, so it leaves out any part from a piezoelectric strain.", "The values leave out spin–orbit coupling.", "The remaining notes are on the crystal's structure and ground state.", "In an intermetallic compound, boride, carbide or silicide of a transition metal, the gap in r²SCAN can be too wide as well as too narrow.", "With spin–orbit coupling a gap in r²SCAN is usually too narrow, so it needn't be nearer the real one than the gap without."], "caution": "Some of these results are doubtful; see the notes after them.", "structure": {"cell": {"a": 6.26, "c": 12.493}, "sites": [["Hf", "8c", 0, 0, 0.2443], ["Pt", "8d", 0.245, 0.25, 0.125], ["Ga", "4a", 0, 0, 0], ["Sb", "4b", 0, 0, 0.5]], "relaxed_in": "r²SCAN", "starting_structure": "a calculated one from the Open Quantum Materials Database"}, "values": {"static_permittivity": 19.3, "electronic_permittivity": 15.4, "ionic_permittivity": 3.93, "refractive_index": 3.92, "principal_refractive_indices": [3.918, 3.918, 3.928], "birefringence": 0.01, "reflectance_below_the_gap": 0.352, "electronic_polarisability_Å3_per_formula_unit": 24.2, "static_permittivity_tensor": [[19.2, 0, 0], [0, 19.2, 0], [0, 0, 19.4]], "electronic_permittivity_tensor": [[15.4, 0, 0], [0, 15.4, 0], [0, 0, 15.4]], "born_charges_e": [{"site": "Hf", "mean": 2.58, "tensor": [[2.83, 0.35, 0], [0.32, 2.35, 0], [0, 0, 2.55]]}, {"site": "Pt", "mean": -3.84, "tensor": [[-3.86, 0, 0], [0, -3.83, -0.16], [0, -0.5, -3.83]]}, {"site": "Ga", "mean": 1.42, "tensor": [[1.45, 0.14, 0], [-0.14, 1.45, 0], [0, 0, 1.35]]}, {"site": "Sb", "mean": 1.1, "tensor": [[1.06, -0.19, 0], [0.19, 1.06, 0], [0, 0, 1.2]]}], "infrared_active_frequencies_cm-1": [96, 98, 110, 120, 120, 129, 156, 160, 170, 174, 182, 185, 197, 201], "permittivity_that_each_adds": [0.06, 0.04, 0.01, 0.04, 0.14, 0.0, 0.5, 0.58, 1.63, 0.62, 0.08, 0.11, 0.06, 0.04], "other_optical_frequencies_cm-1": [103, 113, 113, 131, 138, 154, 159, 176, 199], "highest_polar_longitudinal_frequency_cm-1": 202}, "ground_state": {"method": "r²SCAN", "program": "dft", "energy_above_hull_meV_per_atom": 0, "magnetic_order": "none"}, "notes_on_the_results": {"notes": ["The k-mesh may be coarse for the vibrations. It wasn't refined further, since a small error in their forces would change the static permittivity by under 4%.", "The least direct gap is only 1.11 eV in r²SCAN, whose gaps are usually too narrow, so the electronic permittivity and the figures that grow with it may be too large. In our tests r²SCAN's ε∞ was 7% above measurement in GaAs, but 29% in Cu₂O, whose band edge has d states.", "Of the 3.93 that the ions add to the mean permittivity, 1.63 comes from the vibration at 170 cm⁻¹ (kinetic energy 42% Ga, 38% Pt and 16% Sb), 0.62 from that at 174 cm⁻¹ (53% Ga, 31% Pt and 15% Sb) and 0.58 from that at 160 cm⁻¹ (55% Hf, 24% Ga and 14% Pt). The lowest vibration that adds 0.1 or more is at 120 cm⁻¹ (74% Pt and 20% Sb), and adds 0.14. The polar vibrations' mean frequency, weighted by what each adds and taken over inverse squares, is 164 cm⁻¹. That leaves out those under 110 cm⁻¹, which together add only 0.10.", "The lowest optical vibration's kinetic energy is 57% Pt and 42% Hf, and the highest one's 47% Sb, 30% Hf and 21% Pt."]}, "run_times": {"this_property": ["r²SCAN DFPT Γ-point phonons, permittivity and Born charges with their ground state (12 atoms, 5×5×5 k-mesh, further k-points of its own for the field's response): 1.8 min on 16 vCPUs (AMD EPYC)."]}}